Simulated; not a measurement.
{"formula": "Fe3O4", "space_group": "Imma", "property": "phonon spectrum", "method": {"name": "harmonic phonons by finite displacements in r²SCAN+U", "program": "Our DFT code for the forces and phonopy 4.13 for the interpolation, with our own scripts for the force constants and sums", "known_error": "In our tests of r²SCAN, 11 of 136 crystals with a measured structure had an imaginary mode, and in 7 crystals whose lowest mode was at 20i to 73i cm⁻¹, VASP's lay within 9 cm⁻¹ of it."}, "notes": ["The force constants are from frozen waves at 5 distinct wavevectors, on a superlattice that is at least 11 Å across.", "The LO–TO splitting is from Born charges and ε∞ found by perturbation theory in our DFT code with PBEsol+U, on the crystal as relaxed in PBEsol+U, so the longitudinal modes and the highest frequency are less sure than the rest.", "The zone's boundary is listed only where a wave doubles the cell.", "The forces are those of its calculated ferrimagnetic order at 0 K.", "The dispersion's lines are in the reciprocal axes of the conventional cell, and run from Γ up to the wave that doubles the primitive cell. A point with * is interpolated, which is least sure for the lowest branches, and can make a real mode imaginary. At ζ = 0 the longitudinal modes have their shift for that direction.", "A negative frequency is an imaginary one.", "Wavevectors q are in the reciprocal axes of the conventional cell.", "The remaining notes are on the crystal's structure and ground state.", "In our tests on oxides, the gap in r²SCAN with a U missed measured ones by 0.5 eV on average, and was about as often too wide as too narrow.", "r²SCAN+U can choose the wrong magnetic order, or give one to a crystal that really has none.", "With a U, an order of the d orbitals can distort a crystal far more than it really does."], "caution": "Some of these results are doubtful; see the notes after them.", "structure": {"cell": {"a": 5.914, "b": 5.979, "c": 8.506}, "sites": [["Fe", "4a", 0, 0, 0], ["Fe", "4c", 0.25, 0.25, 0.25], ["Fe", "4e", 0, 0.25, 0.6309], ["O", "8h", 0, 0.0041, 0.2382], ["O", "8i", 0.2358, 0.25, 0.9982]], "relaxed_in": "r²SCAN+U (U = 2.5 eV on Fe)", "starting_structure": "a measured one from the Crystallography Open Database"}, "values": {"has_imaginary_modes": null, "most_imaginary_frequency_cm-1": null, "most_imaginary_at": null, "highest_frequency_cm-1": null, "optical_frequencies_at_gamma_cm-1": null, "frequencies_at_zone_boundary_cm-1": null, "dispersion_cm-1": null, "density_of_states": null, "mean_frequency_cm-1": null, "zero_point_energy_meV_per_atom": null, "vibrational_entropy_J_per_K_mol_atoms": null, "isochoric_heat_capacity_J_per_K_mol_atoms": null}, "measured": ["The measured heat capacity is 21.56 J/(K·mol of atoms), at 298 K (assessed by Robie and Hemingway, U.S. Geological Survey Bulletin 2131, 1995).", "The measured standard entropy is 20.91 J/(K·mol of atoms), at 298.15 K, from a thermochemical table (quoted by the CRC Handbook of Chemistry and Physics, 2000).", "The measured highest Raman-active phonon that isn't an LO mode is 670 cm⁻¹, at 150 K, by Raman scattering, on a single crystal (Gasparov et al., arXiv:0907.1424, 2009).", "A measured heat capacity is at constant pressure, and so tends to lie above one at constant volume. It also includes any share of the spins and of the conduction electrons.", "A measured entropy includes any share of the spins and of the conduction electrons, and what expansion adds, which a value at a fixed volume leaves out.", "A measured frequency includes anharmonicity, which a harmonic one leaves out, and a mode that the measurement doesn't see can lie higher."], "ground_state": {"method": "r²SCAN+U", "program": "our DFT code", "energy_above_hull_meV_per_atom": 0, "magnetic_order": "ferrimagnetic"}, "notes_on_the_results": {"notes": ["There are imaginary modes at 5 of the 5 wavevectors that were calculated. The lowest calculated mode is 1025i cm⁻¹ at the zone-boundary point q = (0, 0, 1). It has 65% of its kinetic energy on O and 35% on Fe. O moves furthest. So the crystal, as calculated, would distort at 0 K.", "The optical frequencies at Γ are without the shift of the longitudinal modes, which takes none above the highest.", "The sums over the modes don't count as values, since they need every mode to be real. With every imaginary mode, which is 5.4% of all, taken as a real one of the same size, the sums over the zone give a mean frequency of 353 cm⁻¹, a zero-point energy of 65.7 meV per atom, and at 298 K an entropy of 18.1 and a heat capacity of 19.3 J/(K·mol of atoms).", "With a Hubbard U, so large an imaginary mode probably means that the electrons' calculated state is itself unstable, or nearly so, to an order of charges or orbitals that its cell or symmetry leaves out. It then doesn't show that the real crystal distorts. So none of its frequencies counts as a value.", "Its d or f orbitals are ordered, and how its modes split depends on which of their states the search found.", "The remaining notes are on the crystal's structure and ground state.", "The crystal's relaxation began in space group Fd-3m with 14 atoms in the primitive cell, and didn't keep that symmetry."]}, "run_times": {"this_property": ["Our DFT code, r²SCAN+U single point, 65 runs (spin-polarised): from 13 s (14 atoms, 384 k-points) to 8.2 min (28 atoms, 192 k-points) on 16 vCPUs, summing to 4.4 h.", "Our DFT code, PBEsol+U single point, 5 runs (14 atoms, spin-polarised): from 8 s (48 k-points, light settings) to 29 s (384 k-points) on 4 vCPUs (Intel Xeon), summing to 72 s.", "Our DFT code, PBEsol+U search for the lowest filling of the orbitals, 2 runs (14 atoms, 16 k-points, spin-polarised, light settings): 7 to 45 s each on 4 vCPUs (Intel Xeon).", "Our DFT code, PBEsol+U relaxation, 2 runs (14 atoms, spin-polarised): 11 s (300 k-points, 2 steps) and 12 s (5×5×5 k-mesh, 8 steps) on 16 vCPUs (AMD EPYC).", "Our DFT code, PBEsol+U single point with band energies (14 atoms, 300 k-points, bands at 154 k-points, spin-polarised): 18 s on 16 vCPUs (AMD EPYC).", "Our DFT code, PBEsol+U single point with band energies (14 atoms, 300 k-points, bands at 16 k-points, spin-polarised): 25 s on 4 vCPUs (Intel Xeon).", "Our DFT code, PBEsol+U DFPT permittivity and Born charges with their ground state (14 atoms, 300 k-points, 1,200-point k-mesh for the field's response in a reduced basis, spin-polarised): 8.6 min on 16 vCPUs (AMD EPYC).", "phonopy, phonon spectrum and thermal properties from given force constants (14 atoms): 7 s on 4 vCPUs (AMD EPYC).", "phonopy, phonon density of states from given force constants (14 atoms): 4 s on 4 vCPUs (AMD EPYC).", "phonopy, phonon dispersion from given force constants (14 atoms): 1 s on 4 vCPUs (AMD EPYC).", "Together these used 73 vCPU-hours."]}}